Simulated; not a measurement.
{"formula": "Ti2CrIr2PdAl2", "space_group": "P-4m2", "property": "Bader charges", "method": {"name": "r²SCAN, with Bader's analysis of the density", "program": "our DFT code", "known_error": "In our tests on over 100 crystals, our DFT code's and VASP's mean charges of an element differed by 0.01 e in the median, and by about 0.3 e at most, in perchlorates, where our DFT code's match a calculation with all the electrons."}, "notes": ["Sites are numbered by element in the order of the structure's list, and are given only where an element's atoms differ by 0.05 e or more.", "A Bader charge is not an oxidation state: in a salt it's usually smaller, and in an alloy it also counts how the atoms share the space.", "Our own script averages the atoms' charges, and gives any maximum of the density on a bond between two like atoms of a non-metal or metalloid to those atoms.", "Electrons between the atoms, as in an electride, count as an atom's unless the density has a maximum there.", "The values leave out spin–orbit coupling.", "The remaining notes are on the crystal's structure and ground state.", "r²SCAN puts the magnetic metals Cr, Fe and Co too low in energy beside many of their compounds, so one that has been made can seem unstable, most of all where that element is among its competing phases.", "r²SCAN can give a metal moments that are too large, or that the real one lacks, and can choose the wrong order."], "values": {"mean_charges_e": {"Ti": 1.45, "Cr": 0.06, "Ir": -2.78, "Pd": -1.1, "Al": 1.85}, "charges_of_unlike_sites_e": {"Ir1": -2.94, "Ir2": -2.63}, "mean_basin_volumes_Å3": {"Ti": 9.1, "Cr": 13.3, "Ir": 25.8, "Pd": 18.2, "Al": 6.1}}, "structure": {"cell": {"a": 4.302, "c": 6.131}, "sites": [["Ti", "2g", 0, 0.5, 0.2419], ["Cr", "1a", 0, 0, 0], ["Ir", "1b", 0.5, 0.5, 0], ["Ir", "1d", 0, 0, 0.5], ["Pd", "1c", 0.5, 0.5, 0.5], ["Al", "2g", 0, 0.5, 0.7496]], "relaxed_in": "r²SCAN", "starting_structure": "a calculated one from the Open Quantum Materials Database"}, "ground_state": {"method": "r²SCAN", "program": "our DFT code", "energy_above_hull_meV_per_atom": 8, "magnetic_order": "ferromagnetic"}, "run_times": {"this_property": ["Our DFT code, r²SCAN single point with Bader charges (8 atoms, 784 k-points, spin-polarised): 1.9 min on 4 vCPUs (AMD EPYC)."]}}